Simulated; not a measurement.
{"film": "Pt", "face": "Pt(111)", "precursor": "Pt(CH3)2(cod)", "co_reactants": ["(CH3)2NNH2"], "abbreviations": {"cod": "1,5-cyclooctadiene, C8H12"}, "about": "A calculated cycle of thermal atomic layer deposition (ALD), in growth on one face of the film itself, so it says nothing of nucleation on another material. Its values are calculated, and use a measurement only where they say so. The precursor and the process may never have been tried, and volatility wasn't calculated. * marks an adsorbed species, (g) a gas and (s) a solid. Formulas show which atoms are joined, and no multiple bonds.", "caveat": "In rev-vdW-DF2's tests of this slab with Cl, CO and an adatom, a finer k-mesh than the energies' moved an energy of adsorption by up to 0.02 eV (1.5%), a wider cell (where the site was the same) by 0.03 eV (1.7%), and more held layers by 0.04 eV (2.7%), where the percentages are of those energies' mean size.", "series": ["Thermal ALD on Pt(111) with (CH3)2NNH2, in which the metal's precursor changes", "Thermal ALD on Pt(111) from Pt(CH3)2(cod), in which the co-reactant changes", "Thermal ALD from Pt(CH3)2(cod) and (CH3)2NNH2, in which the film or its face changes"], "conditions": "Pt(CH3)2(cod) at 10 Pa for 2 s, then (CH3)2NNH2 at 100 Pa for 10 s, each followed by 5 s in vacuum.", "method": {"slab": "The slab was cut from the crystal at rev-vdW-DF2's lattice (a = 3.954 Å), and is 6.8 Å thick, with its lowest 50% of atoms held.", "dft": "Plane-wave PAW DFT in our DFT code. Each adsorbed fragment and each step was calculated alone on a slab about 11 to 14 Å wide. Learned potentials proposed poses and paths, and rev-vdW-DF2 gave the structures and the adsorbates' harmonic vibrations. r²SCAN+rVV10, optB88-vdW and RPBE are single points on those. optB88-vdW is close kin to rev-vdW-DF2, so their agreement shows little. RPBE has no dispersion, and can leave a molecule unbound on those structures, which acts as a false barrier to its landing, so its kinetics means little for bulky precursors.", "network": "The steps were listed by rule: the loss of each ligand, the scissions of small fragments, chosen transfers of H and of ligands, and the ways to volatile products. A step outside that list may be faster. A metal complex or silane that any of our cycles doses is taken only in the pose in which it lands, even where a step makes it on the face. Some have a form that is lower by 0.2 to about 2 eV, so such a step can be far too slow. A larger ligand breaks down only by the one or two routes that a rough search with the learned potential PET-MAD found easiest, and takes H in one order. That choice matters: for one Ru precursor, adding other cycles' carbon fragments cut the growth 7 to 600 times, and the precursor's own deposition thousands of times.", "rates": "Harmonic transition-state theory, on the adsorbates' own modes less a saddle's lowest, with those under 50 cm⁻¹ raised to that, and ideal gases with their full entropy. There's no tunnelling, and equivalent paths count once. Diffusion and a molecule's landing in its adsorbed state are assumed to have no barrier. An atom joins or leaves a solid, with no barrier, as a bare adatom. On a flat face a lone one usually lies well above the solid, so the last ligand may leave more easily at a real step or island. A metal atom can also do so with one of the face's O, as at a kink, and in a further run with one halogen. Either can give etching, which may or may not be real. Where DFT's layers of a compound film's own elements, or of Al or Zn, gather into islands, atoms also pass straight between those and the solids, which can speed etching as well as growth, though a step's values are a lone adatom's. Other atoms first have to leave theirs.", "simulation": "Our own mean-field rate equations, with 15 sites a nm² and nothing fitted to measurements, ran from the clean face for up to 100 cycles. Residues can go on building up for thousands, so even a growth that isn't marked as still changing may later fall, or stop. By-products never return, one with a metal, Si or B but no C or H leaves no faster than its vapour pressure in that functional allows (where it isn't also a reactant, and the calculated solids and 100 Pa of O2 can make it up; RPBE's is often many powers of ten above the others', and can give false etching), and the face keeps its structure. In a cycle, residues stay on top and block the face, and a solid that their chemical potentials favour is only noted. The precursor was also run by itself, on the steps that all its cycles on this face share, and once more with its metal's carbides, nitrides, oxides and phosphides free to grow and one atomic layer of the film within reach. Any carbon of its own can also become graphite, with no barrier, in a third such run, and in no other. In those three its own O, and its N except on a nitride, are crowded as its other fragments are. No other solid has a surface of its own, so the model can miss the growth of an oxide that ends a real window. The cycles ended sooner only where they repeated exactly, or were very slow to integrate. Any others are marked as still changing if their deposit varied by over 5% plus 0.005 atoms a nm² in the last 30, unless they swing. A swing's mean can depend on the time steps. Bare foreign adatoms that are under 1e-20 a site name no solid, unless the face also holds islands of them, or bare carbon chains.", "crowding": "A fragment's binding weakens as in DFT's layers of it, or of one with the same two or more atoms other than H, and steeply beyond the densest, which a small cell can make too sharp for a large ligand. Any other, and NH3, is raised by the layer's spreading pressure times its van der Waals footprint, and if it's volatile by at most its binding. Any attraction in DFT's layers is left out, unless single atoms gather into islands. A gas with a calculated vapour pressure counts as volatile above 1e-4 Pa, a sharp switch that can itself start or stop the growth. Only this cycle's own layers lend their curves, so another cycle on this face may crowd the same fragment differently. A molecule that may lie on top of the layer takes almost no room, so one that evaporates slowly can pile up past a layer. A metal complex's saddle is raised as its reactants are, and any other by the mean of its two sides. There are no hydrogen bonds between unlike species, so NH3 and H2O are hindered too much. In 5678 of our rev-vdW-DF2 calculations of a fragment or a saddle in a layer of another, made after this rule was chosen, the mean rise was 0.52 eV, and 0.80 eV by this rule, whose mean error was 0.50 eV (77% of the rises' mean size). 40% of those layers were of O, CO, Cl or F, and 75% on pure metals. A full layer can jam, since a step's products need their whole size in it, which can give a false lack of growth. Growth can be very sensitive to those sizes: making one residue 7% smaller cut one cycle's a hundredfold, and giving fragments that differ only in H their own sizes, in place of one, moved some onsets by over 200 K, in several functionals alike. The model also assumes that H crowds only H, that bare metal atoms crowd only each other, that a co-reactant's own O, N, halogen, Si, B, Al or Zn species crowd only each other (but for O beside a halide or oxide precursor), and that all the rest crowd each other. In DFT's layers those groups do crowd each other. The assumption stands in for a real layer's defects and for reactions on top of it, so the groups' amounts can add up to more than a real face holds. One further run has a single group. Where a layer was calculated in two cells, and its lone fragment binds more strongly in the wider one than in the narrower, that gain is left out, as is any smaller repulsion."}, "checks_against_measurements": ["This model missed our pass mark against published processes (70% of each outcome right, and temperatures within 50 K, better than guessing their median and 75% in order). So did an earlier version, whose cases guided its changes. It ran at its own doses, on flat faces, and is fitted to no case, but wasn't built blind to any. Growth counted, self-limited or not, at any temperature that the paper tried, unless one foreign solid stayed favoured. The figures are rev-vdW-DF2's. Its new cases are too few for a pass. Of 6 processes that grew the metal, it grew it in 3, but all of those are just old cases with one more dose. In 6 that grew an oxide or a nitride, it grew no metal, but nothing else either. For 7 precursors, its temperatures of decomposition were a mean 219 K from the published ones (42% of the absolute temperature; +162 K with its sign), or 120 K (23%; +40 K) if their carbon can become graphite, against 85 K for guessing their median. Many of the published ones are only upper bounds, and one is disputed. On the old cases, which are no test of the changes, it grew the metal in 19 of the 24 that did (RPBE in 4, and rev-vdW-DF2 in 2 if every adsorbate crowds every other), and wrongly in 3 of the 11 that didn't. It was off by 78 K (16%; +58 K) in 18 lowest reported temperatures of growth, against 47 K for guessing, and by 267 K (50%; +255 K) in 8 of decomposition, or 126 K (24%; +37 K) with graphite, against 86 K. Temperatures outside 50 to 650 °C count as those ends, and without graphite 9 of the 15 precursors didn't decompose below 650 °C. Most of the processes that grew the metal burn the ligands of Ru, Rh or Ir, and none confirms the model's growth from a chloride, or of a silicide or an aluminide.", "The model also missed our pass mark on published processes for Co, Cu, Ni, Pt, W and four nitrides, with no silicide or aluminide among them. They were listed beforehand, but the model was then changed after runs on closely related cycles, and a few weren't calculated. In rev-vdW-DF2 it grew the metal in 13 of 15 that did (7 if every adsorbate crowds every other, and 4 in RPBE), though two of those were only a Cu precursor's own decomposition. The count stayed at 13 until more of nitrogen's steps were added, which made it 14, but that came after these results had been seen, so the gain is no test. It grew the metal in just 2 of 12 more that had been set aside as poorer tests. It grew a conducting nitride in 2 of 10 that did, and only from 450 °C. Of 28 that gave an oxide, another nitride or nothing, it wrongly grew the conductor in 11 (4 with that crowding), and nothing in 14. With O₂ or O₃ as the only co-reactant, all 12 processes of Co, Cu, Ni and W really gave oxides, but it gave the metal in 7. It was off by a mean 122 K (23% of the absolute temperature; +89 K with its sign) in 11 lowest reported temperatures of growth, most of all on the nitrides, against 79 K for guessing their median. In 11 temperatures of decomposition, many only bounds and none on Cu or Ni, it was off by 264 K (51%; +264 K), or 135 K (26%; +84 K) with graphite, against 66 K. Those figures count as 650 °C the 2 that didn't grow below that, and the 7 that didn't decompose (1 with graphite).", "Against the tabulated enthalpies of 26 whole reactions of 12 precursors (halides, carbonyls and RuO₄), for each molecule of precursor, the mean absolute error was 1.57 eV (47% of the mean size) in rev-vdW-DF2, 1.59 (47%) in r²SCAN+rVV10, 1.94 (57%) in optB88-vdW and 1.76 (52%) in RPBE. Every one was too far uphill in every method, so the methods' spread doesn't show this error. VASP repeated three of them in all but RPBE, and was a further 0.05 to 0.36 eV uphill (2% to 13% of the error). In rev-vdW-DF2, 93 differences between them of over 0.3 eV (5.1 on average) were 15% off, and 95% had the right sign. So rev-vdW-DF2 missed our pass mark (0.5 eV and 15%). For 3 that burn two precursors' ligands, the mean absolute error was 5.53 eV (8.9% of the mean size) in rev-vdW-DF2, 4.46 (7.1%) in r²SCAN+rVV10, 5.67 (9.1%) in optB88-vdW and 4.88 (7.8%) in RPBE. So rev-vdW-DF2 missed our pass mark (the same).", "Against 15 barriers of small molecules on Ru, Rh, Ir and NiAl, derived from measurements (three are those of functionals that match molecular beams, one of them RPBE), the mean absolute error was 0.41 eV (46% of the mean size) in rev-vdW-DF2, 0.50 (55%) in r²SCAN+rVV10, 0.35 (39%) in optB88-vdW and 0.16 (18%) in RPBE. On average rev-vdW-DF2 put the 7 from the gas 0.56 eV (77%) too low, the 5 splittings on the surface 0.29 eV (31%) too low and the 3 recombinations 0.28 eV (22%) too high. In rev-vdW-DF2, 29 differences between them of over 0.2 eV (0.87 on average) were 58% off, and 86% had the right sign. So rev-vdW-DF2 missed our pass mark (0.2 eV and 25%, with differences under 50% off and 85% right in sign). RPBE met it. Trends between faces are barely tested. No measured case had a halogen, a precursor or a large ligand, or was on Mo or a silicide.", "Against 9 binding energies of H, O and small molecules on Ru, Rh and Ir, derived from measurements, the mean absolute error was 0.33 eV (29% of the mean size) in rev-vdW-DF2, 0.49 (43%) in r²SCAN+rVV10, 0.33 (29%) in optB88-vdW and 0.29 (25%) in RPBE. In rev-vdW-DF2, all of them were too strong. RPBE's error is mostly that of NH₃ and two alkanes, which it binds too weakly or not at all. In rev-vdW-DF2, 7 differences between them of over 0.2 eV (0.61 on average) were 25% off, and 100% had the right sign. So rev-vdW-DF2 missed our pass mark (0.2 eV and 25%, with differences under 50% off and 85% right in sign). Trends between faces are barely tested. No measured case had a halogen, a precursor or a large ligand, or was on Mo or a compound."], "this_network": {"fragments": 98, "steps": {"with a saddle": 137, "with no saddle on their lowest proposed path": 6, "with an estimated top": 2}, "layers": 12}, "how_steps_are_given": "Each functional's list is the reaction energy and the barrier (electronic, in eV), and log10 of the rate constant per second at 200, 300 and 400 °C. All are for the bare face, and count from reactants that lie apart, so crowding changes them. A rate is the constant times each reactant's coverage, and a landing's is for one site at its dose's pressure. The bonds and the prefactor are rev-vdW-DF2's, and the prefactor goes with the electronic barrier at 300 °C. The lists of fastest steps rank only scissions, chosen transfers and desorption, and not additions or most other reverse steps, which may be faster.", "cycle": {"simulation": "rev-vdW-DF2's at 575 °C", "outcome": "self-limited growth, with solid C favoured", "its last cycle's balance for each Pt atom, to two figures, without traces but with side reactions, which an endless supply of gas can make huge": "Pt(CH3)2(cod)(g) + 2.1e+06 (CH3)2NNH2(g) → Pt(s) + 0.25 cod(g) + 100 HN(CH3)2(g) + 2e+06 CH3NCH2(g) + 31 CH3NNH(g) + 270 N2H4(g) + 0.97 CH2NH(g) + 25 C2H2(g) + 490 NHNH(g) + 210000 HCN(g) + 1.9e+06 H2(g) + 520000 N2(g) + 940000 NH3(g)", "route": "One closed route along that cycle's net flows, for one unit of Pt. Others run beside it, so its net reaction needn't be the balance.", "net": {"reaction": "Pt(CH3)2(cod)(g) + 2 (CH3)2NNH2(g) → Pt(s) + cod(g) + 2 HN(CH3)2(g) + 2 HCN(g) + 3 H2(g)", "electronic energy, and free energy at 200, 300 and 400 °C with each gas at 1 bar, in eV": {"rev-vdW-DF2": [1.69, -2.51, -3.23, -3.95], "r²SCAN+rVV10": [2.07, -2.13, -2.85, -3.57], "optB88-vdW": [1.45, -2.74, -3.46, -4.19], "RPBE": [1.01, -3.19, -3.91, -4.63]}, "agreement": "The functionals agree on the sign at 300 °C, where they differ by up to 1.06 eV, or 32% of its mean size.", "by_other_methods": {"about": "Enthalpy at 298 K, partly from measurement. The gases and the solid's free atoms are in each method, in Gaussians, with rev-vdW-DF2's vibrations. The atoms condense by their elements' measured enthalpies of sublimation (CRC Handbook, 2000), and a compound forms from its elements in rev-vdW-DF2. It has no spin–orbit coupling, whose lowering of a heavy atom would put deposition further downhill. No rate or simulation uses it. Against the tabulated enthalpies of 12 reductions of gaseous halides and oxides by H₂, the mean absolute error was 0.46 eV (20% of the mean size) in ωB97M-V, 0.55 (23%) in ωB97M(2) and 0.35 (15%) in CCSD(T). So ωB97M-V missed our pass mark (0.5 eV and 15%). On the 26 reactions by which the slabs' methods were checked, the mean absolute error was 0.72 eV (21% of the mean size) in ωB97M-V, 0.85 (25%) in ωB97M(2) and 0.32 (9.4%) in CCSD(T). On the 3 that burn ligands, the mean absolute error was 1.68 eV (2.7% of the mean size) in ωB97M-V, 1.68 (2.7%) in ωB97M(2) and 0.32 (2.1%) in CCSD(T) (on the 1 that gave a value). No scored case had Rh or Ir.", "enthalpy_at_25_°C_eV": {"CCSD(T)": 0.35, "ωB97M-V": 0.29, "ωB97M(2)": 0.65}}}, "doses": [{"dose": "Pt(CH3)2(cod)", "sum": "Pt(CH3)2(cod)(g) + 2 CCHCHC* → Pt(s) + cod(g) + 2 CCHCHCHC* + 2 H2(g)", "steps": [{"step": "Pt(CH3)2(cod)(g) → Pt(CH3)2(cod)*", "rev-vdW-DF2": [-2.1, 0.0, 3.6, 3.6, 3.6], "r²SCAN+rVV10": [-2.68, 0.0, 3.6, 3.6, 3.6], "optB88-vdW": [-2.19, 0.0, 3.6, 3.6, 3.6], "RPBE": [0.37, 0.37, -6.4, -5.6, -5.0]}, {"step": "Pt(CH3)2(cod)* → Pt(CH3)2* + cod*", "note": "Its lowest proposed path only rose, with no saddle, so the barrier is a lower bound for that path.", "rev-vdW-DF2": [-0.49, 0.33, 10.9, 11.5, 11.9], "r²SCAN+rVV10": [-0.6, 0.36, 10.5, 11.2, 11.7], "optB88-vdW": [-0.43, 0.24, 11.9, 12.3, 12.6], "RPBE": [-0.66, 0.02, 13.0, 13.1, 13.1], "log10_prefactor": 14.4}, {"step": "cod* → cod(g)", "rev-vdW-DF2": [2.21, 2.21, -3.9, 0.2, 3.0], "r²SCAN+rVV10": [2.73, 2.73, -9.4, -4.4, -0.9], "optB88-vdW": [2.14, 2.14, -3.2, 0.8, 3.5], "RPBE": [0.17, 0.17, 13.0, 13.1, 13.1], "log10_prefactor": 19.6}, {"step": "Pt(CH3)2* → Pt(CH3)* + CH3*", "note": "Its lowest proposed path had no saddle. Any further barrier is the height of a pose on that path over the lowest one.", "rev-vdW-DF2": [-0.04, 0.41, 8.5, 9.1, 9.6], "r²SCAN+rVV10": [-0.14, 0.34, 9.2, 9.8, 10.2], "optB88-vdW": [-0.01, 0.45, 8.0, 8.8, 9.3], "RPBE": [0.06, 0.61, 6.4, 7.4, 8.2], "log10_prefactor": 12.8}, {"step": "Pt(CH3)* → Pt* + CH3*", "note": "Its lowest proposed path had no saddle. Any further barrier is the height of a pose on that path over the lowest one.", "rev-vdW-DF2": [0.22, 5.6, 6.7, 7.5], "r²SCAN+rVV10": [0.2, 5.6, 6.8, 7.6], "optB88-vdW": [0.18, 5.6, 6.8, 7.5], "RPBE": [0.38, 0.86, 3.3, 4.8, 5.9], "log10_prefactor": 12.4}, {"step": "CH3* → CH2* + H*", "times": "2", "rev-vdW-DF2": [0.09, 0.7, 5.6, 6.7, 7.5], "r²SCAN+rVV10": [-0.02, 0.63, 6.4, 7.3, 8.0], "optB88-vdW": [0.22, 0.83, 4.2, 5.6, 6.5], "RPBE": [0.28, 0.88, 3.7, 5.2, 6.2], "bonds_at_the_saddle": "C–H 1.54 Å", "log10_prefactor": 12.9}, {"step": "CH2* → CH* + H*", "times": "2", "rev-vdW-DF2": [-0.62, 0.18, 12.1, 12.3, 12.4], "r²SCAN+rVV10": [-0.77, 0.08, 13.0, 13.1, 13.1], "optB88-vdW": [-0.5, 0.28, 11.0, 11.3, 11.6], "RPBE": [-0.52, 0.27, 11.2, 11.5, 11.7], "bonds_at_the_saddle": "C–H 1.35 Å", "log10_prefactor": 13.9}, {"step": "CH* → C* + H*", "times": "2", "rev-vdW-DF2": [0.46, 1.2, 1.6, 3.6, 5.1], "r²SCAN+rVV10": [0.29, 1.1, 2.6, 4.5, 5.8], "optB88-vdW": [0.55, 1.3, 0.5, 2.8, 4.4], "RPBE": [0.61, 1.36, -0.1, 2.2, 3.9], "bonds_at_the_saddle": "C–H 1.54 Å", "log10_prefactor": 14.2}, {"step": "CCHCHC* + H* → CHCHCHC*", "times": "2", "rev-vdW-DF2": [0.17, 0.63, 6.0, 7.2, 8.1], "r²SCAN+rVV10": [0.39, 0.68, 5.5, 6.8, 7.8], "optB88-vdW": [-0.06, 5.9, 7.1, 8.0], "RPBE": [-0.11, 0.66, 5.7, 7.0, 7.9], "bonds_at_the_saddle": "C–H 1.51 Å", "log10_prefactor": 12.8}, {"step": "CHCHCHC* + C* → CCHCHCHC*", "times": "2", "rev-vdW-DF2": [-0.67, 0.97, 2.3, 4.1, 5.4], "r²SCAN+rVV10": [-0.42, 1.05, 1.5, 3.4, 4.8], "optB88-vdW": [-0.72, 1.02, 1.7, 3.6, 5.0], "RPBE": [-0.83, 1.04, 1.6, 3.5, 4.9], "bonds_at_the_saddle": "C–C 2.22 Å", "log10_prefactor": 12.6}, {"step": "2 H* → H2*, with no saddle by assumption", "times": "2", "note": "Many starts of H2* fell apart as they relaxed on the learned potential PET-MAD, so the simulation lets it split and rejoin with no saddle, beside any path that has one. DFT didn't test that.", "reaction_energy_eV": {"rev-vdW-DF2": 0.86, "r²SCAN+rVV10": 1.13, "optB88-vdW": 0.69, "RPBE": 0.65}}, {"step": "H2* → H2(g)", "times": "2", "rev-vdW-DF2": [0.06, 0.06, 11.6, 11.6, 11.5], "r²SCAN+rVV10": [0.08, 0.08, 11.4, 11.4, 11.3], "optB88-vdW": [0.07, 0.07, 11.5, 11.5, 11.4], "RPBE": [-0.04, 0.0, 12.7, 12.4, 12.3], "log10_prefactor": 12.1}, {"step": "Pt* → Pt(s)", "reaction_energy_eV": {"rev-vdW-DF2": -1.16, "r²SCAN+rVV10": -1.13, "optB88-vdW": -1.11, "RPBE": -1.03}}]}, {"dose": "(CH3)2NNH2", "sum": "2 (CH3)2NNH2(g) + 2 CCHCHCHC* → 2 HN(CH3)2(g) + 2 CCHCHC* + 2 HCN(g) + H2(g)", "steps": [{"step": "(CH3)2NNH2(g) → (CH3)2NNH2*", "times": "2", "rev-vdW-DF2": [-1.74, 0.0, 5.0, 5.0, 4.9], "r²SCAN+rVV10": [-1.99, 0.0, 5.0, 5.0, 4.9], "optB88-vdW": [-1.76, 0.0, 5.0, 5.0, 4.9], "RPBE": [-0.61, 0.0, 5.0, 5.0, 4.9]}, {"step": "(CH3)2NNH2* → N(CH3)2* + NH2*", "times": "2", "note": "Its lowest proposed path had no saddle. Any further barrier is the height of a pose on that path over the lowest one.", "rev-vdW-DF2": [-0.33, 0.59, 8.9, 9.9, 10.7], "r²SCAN+rVV10": [-0.56, 0.58, 8.9, 10.0, 10.7], "optB88-vdW": [-0.28, 0.57, 9.0, 10.0, 10.8], "RPBE": [0.02, 0.77, 6.9, 8.3, 9.3], "log10_prefactor": 15.1}, {"step": "CCHCHCHC* → CHCHCHC* + C*", "times": "2", "rev-vdW-DF2": [0.67, 1.64, -4.7, -1.7, 0.4], "r²SCAN+rVV10": [0.42, 1.47, -2.9, -0.3, 1.6], "optB88-vdW": [0.72, 1.75, -5.9, -2.7, -0.4], "RPBE": [0.83, 1.87, -7.1, -3.7, -1.3], "bonds_at_the_saddle": "C–C 2.22 Å", "log10_prefactor": 12.7}, {"step": "CHCHCHC* → CCHCHC* + H*", "times": "2", "rev-vdW-DF2": [-0.17, 0.46, 9.1, 9.7, 10.2], "r²SCAN+rVV10": [-0.39, 0.29, 10.9, 11.2, 11.5], "optB88-vdW": [0.06, 0.71, 6.5, 7.6, 8.4], "RPBE": [0.11, 0.77, 5.8, 7.1, 7.9], "bonds_at_the_saddle": "C–H 1.51 Å", "log10_prefactor": 13.8}, {"step": "NH2* + C* → CNH2*", "times": "2", "rev-vdW-DF2": [-0.79, 1.27, 0.3, 2.7, 4.3], "r²SCAN+rVV10": [-0.56, 1.42, -1.2, 1.4, 3.2], "optB88-vdW": [-0.85, 1.25, 0.5, 2.8, 4.5], "RPBE": [-1.07, 1.15, 1.7, 3.8, 5.3], "bonds_at_the_saddle": "C–N 2.22 Å", "log10_prefactor": 13.9}, {"step": "CNH2* → CNH* + H*", "times": "2", "rev-vdW-DF2": [0.63, 1.43, -1.0, 1.3, 2.9], "r²SCAN+rVV10": [0.6, 1.39, -0.7, 1.6, 3.2], "optB88-vdW": [0.65, 1.5, -1.8, 0.7, 2.4], "RPBE": [0.65, 1.64, -3.3, -0.6, 1.3], "bonds_at_the_saddle": "N–H 1.44 Å", "log10_prefactor": 13.9}, {"step": "CNH* → CN* + H*", "times": "2", "rev-vdW-DF2": [0.56, 1.12, 1.8, 3.7, 5.0], "r²SCAN+rVV10": [0.36, 1.02, 2.9, 4.5, 5.7], "optB88-vdW": [0.63, 1.19, 1.2, 3.1, 4.5], "RPBE": [0.74, 1.33, -0.4, 1.8, 3.4], "bonds_at_the_saddle": "N–H 1.48 Å", "log10_prefactor": 13.5}, {"step": "N(CH3)2* + H* → HN(CH3)2*", "times": "2", "rev-vdW-DF2": [-0.65, 0.57, 7.7, 8.8, 9.6], "r²SCAN+rVV10": [-0.54, 0.73, 6.0, 7.4, 8.4], "optB88-vdW": [-0.74, 0.5, 8.5, 9.5, 10.2], "RPBE": [-0.88, 0.39, 9.7, 10.4, 11.0], "bonds_at_the_saddle": "N–H 1.88 Å", "log10_prefactor": 13.9}, {"step": "HN(CH3)2* → HN(CH3)2(g)", "times": "2", "rev-vdW-DF2": [1.51, 1.51, 2.1, 4.7, 6.5], "r²SCAN+rVV10": [1.76, 1.76, -0.5, 2.5, 4.6], "optB88-vdW": [1.53, 1.53, 1.9, 4.5, 6.3], "RPBE": [0.48, 0.48, 13.0, 13.1, 13.1], "log10_prefactor": 17.9}, {"step": "CN* + H* → HCN*", "times": "2", "rev-vdW-DF2": [-0.1, 0.88, 3.5, 5.2, 6.4], "r²SCAN+rVV10": [0.1, 0.98, 2.4, 4.3, 5.6], "optB88-vdW": [-0.22, 0.86, 3.7, 5.4, 6.5], "RPBE": [-0.24, 0.85, 3.8, 5.4, 6.5], "bonds_at_the_saddle": "C–H 1.35 Å", "log10_prefactor": 12.9}, {"step": "HCN* → HCN(g)", "times": "2", "rev-vdW-DF2": [1.12, 1.12, 5.1, 7.1, 8.5], "r²SCAN+rVV10": [1.36, 1.36, 2.6, 5.0, 6.7], "optB88-vdW": [1.07, 1.07, 5.7, 7.6, 8.9], "RPBE": [0.47, 0.47, 12.1, 12.8, 13.1], "log10_prefactor": 17.0}, {"step": "2 H* → H2*, with no saddle by assumption", "values": "as above"}, {"step": "H2* → H2(g)", "values": "as above"}]}]}, "competing_reactions": {"fastest_steps_of_each_reactant_and_ligand": {"Pt(CH3)2(cod)*": [{"step": "Pt(CH3)2(cod)* → Pt(CH3)(cod)* + CH3*, with no saddle by assumption", "note": "Many starts of Pt(CH3)2(cod)* fell apart as they relaxed on the learned potential PET-MAD, so the simulation lets it split and rejoin with no saddle, beside any path that has one. DFT didn't test that.", "reaction_energy_eV": {"rev-vdW-DF2": -0.61, "optB88-vdW": -0.59, "RPBE": -0.8}}, {"step": "Pt(CH3)2(cod)* → Pt(CH3)2* + cod*", "values": "as above"}, {"step": "Pt(CH3)2(cod)* → Pt(cyclo[CH2CH2CHCHCH2CHCHCH])(CH3)2* + H*", "rev-vdW-DF2": [-0.47, 0.51, 9.6, 10.4, 11.0], "r²SCAN+rVV10": [-0.65, 0.5, 9.6, 10.4, 11.0], "optB88-vdW": [-0.33, 0.49, 9.8, 10.6, 11.1], "RPBE": [-0.28, 0.45, 10.2, 10.9, 11.4], "bonds_at_the_saddle": "C–H 2.58 Å", "log10_prefactor": 14.9}, {"step": "Pt(CH3)2(cod)* → Pt(CH3)2(cod)(g)", "rev-vdW-DF2": [2.1, 2.1, -3.2, 0.6, 3.3], "r²SCAN+rVV10": [2.68, 2.68, -9.4, -4.5, -1.1], "optB88-vdW": [2.19, 2.19, -4.1, -0.2, 2.6], "RPBE": [-0.37, 0.0, 13.0, 13.1, 13.1], "log10_prefactor": 19.1}], "(CH3)2NNH2*": [{"step": "(CH3)2NNH2* → N(CH3)2* + NH2*", "values": "as above"}, {"step": "(CH3)2NNH2* → CH3N(CH3)NH* + H*", "rev-vdW-DF2": [-0.01, 0.88, 4.0, 5.4, 6.4], "r²SCAN+rVV10": [-0.28, 0.82, 4.7, 6.0, 6.9], "optB88-vdW": [0.12, 0.92, 3.6, 5.1, 6.1], "RPBE": [0.44, 1.17, 0.9, 2.9, 4.2], "bonds_at_the_saddle": "N–H 1.64 Å", "log10_prefactor": 13.2}, {"step": "(CH3)2NNH2* → (CH3)2NNH2(g)", "rev-vdW-DF2": [1.74, 1.74, -0.5, 2.6, 4.7], "r²SCAN+rVV10": [1.99, 1.99, -3.1, 0.4, 2.8], "optB88-vdW": [1.76, 1.76, -0.7, 2.4, 4.5], "RPBE": [0.61, 0.61, 11.6, 12.6, 13.1], "log10_prefactor": 17.9}], "CH3*": [{"step": "CH3* → CH2* + H*", "values": "as above"}, {"step": "CH3* → CH3(g)", "rev-vdW-DF2": [2.28, 2.28, -7.2, -3.2, -0.5], "r²SCAN+rVV10": [2.24, 2.24, -6.8, -2.9, -0.2], "optB88-vdW": [2.25, 2.25, -6.9, -3.0, -0.3], "RPBE": [1.75, 1.75, -1.6, 1.4, 3.5], "log10_prefactor": 16.8}], "cod*": [{"step": "cod* → cyclo[CH2CH2CHCHCH2CHCHCH]* + H*", "rev-vdW-DF2": [-0.33, 0.67, 7.5, 8.5, 9.3], "r²SCAN+rVV10": [-0.48, 0.72, 7.1, 8.1, 8.9], "optB88-vdW": [-0.2, 0.68, 7.5, 8.5, 9.2], "RPBE": [-0.11, 0.73, 6.9, 8.1, 8.8], "bonds_at_the_saddle": "C–H 1.53 Å", "log10_prefactor": 14.4}, {"step": "cod* → cod(g)", "values": "as above"}]}, "the_precursor_alone": {"about": "One dose and purge of the precursor on the clean face at 400 °C, in rev-vdW-DF2's simulation.", "gases_given_off_less_taken_up_per_nm2": {"H2(g)": 14, "Pt(CH3)2(cod)(g)": -2.4, "C2H2(g)": 0.18, "cod(g)": 0.14, "CH4(g)": 0.11}, "left_on_each_nm2": {"CCHCHCHCCHCHC*": 2.3, "CCHCHC*": 0.59, "CCHCHCHC*": 0.21, "CHCCHCHC*": 0.19}, "one_of_its_routes": "Pt(CH3)2(cod)(g) → Pt(s) + CCHCHCHCCHCHC* + 1/2 CCHCHC* + 6 H2(g)", "steps": [{"step": "Pt(CH3)2(cod)(g) → Pt(CH3)2(cod)*", "values": "as above"}, {"step": "Pt(CH3)2(cod)* → Pt(CH3)(cod)* + CH3*, with no saddle by assumption", "values": "as above"}, {"step": "Pt(CH3)(cod)* → Pt(cod)* + CH3*", "rev-vdW-DF2": [-0.84, 0.45, 9.0, 9.8, 10.3], "r²SCAN+rVV10": [-0.84, 0.5, 8.4, 9.3, 9.9], "optB88-vdW": [-0.84, 0.5, 8.4, 9.3, 9.9], "RPBE": [-1.31, 0.34, 10.1, 10.7, 11.1], "bonds_at_the_saddle": "Pt–C 2.28 Å", "log10_prefactor": 13.7}, {"step": "Pt(cod)* → Pt(cyclo[CH2CH2CHCHCH2CHCHCH])* + H*", "rev-vdW-DF2": [0.28, 1.15, 2.6, 4.4, 5.7], "r²SCAN+rVV10": [0.07, 1.18, 2.3, 4.1, 5.5], "optB88-vdW": [0.41, 1.16, 2.5, 4.3, 5.6], "RPBE": [0.87, 1.4, -0.1, 2.2, 3.8], "bonds_at_the_saddle": "C–H 1.60 Å", "log10_prefactor": 14.6}, {"step": "Pt(cyclo[CH2CH2CHCHCH2CHCHCH])* → Pt* + cyclo[CH2CH2CHCHCH2CHCHCH]*", "note": "Its top is the highest of several saddles.", "rev-vdW-DF2": [0.52, 1.34, -1.3, 1.2, 2.9], "r²SCAN+rVV10": [0.38, 1.27, -0.6, 1.7, 3.4], "optB88-vdW": [0.56, 1.37, -1.6, 0.9, 2.7], "RPBE": [0.91, 1.77, -5.9, -2.6, -0.3], "bonds_at_the_saddle": "Pt–C 2.69 Å", "log10_prefactor": 12.9}, {"step": "cyclo[CH2CH2CHCHCH2CHCHCH]* → cyclo[CCHCH2CH2CHCHCH2CH]* + H*", "rev-vdW-DF2": [0.06, 0.66, 7.5, 8.5, 9.2], "r²SCAN+rVV10": [-0.06, 0.6, 8.1, 9.0, 9.7], "optB88-vdW": [0.18, 0.77, 6.2, 7.5, 8.4], "RPBE": [0.16, 0.76, 6.4, 7.6, 8.5], "bonds_at_the_saddle": "C–H 1.58 Å", "log10_prefactor": 14.3}, {"step": "cyclo[CCHCH2CH2CHCHCH2CH]* → cyclo[CCH2CH2CHCCHCH2CH]* + H*", "rev-vdW-DF2": [-0.28, 0.48, 9.1, 9.7, 10.2], "r²SCAN+rVV10": [-0.33, 0.47, 9.2, 9.8, 10.2], "optB88-vdW": [-0.15, 0.62, 7.6, 8.5, 9.1], "RPBE": [-0.09, 0.68, 7.0, 8.0, 8.7], "bonds_at_the_saddle": "C–H 1.50 Å", "log10_prefactor": 13.9}, {"step": "cyclo[CCH2CH2CHCCHCH2CH]* → cyclo[CCHCH2CHCCHCH2CH]* + H*", "rev-vdW-DF2": [-0.07, 0.78, 6.0, 7.3, 8.2], "r²SCAN+rVV10": [-0.17, 0.75, 6.4, 7.6, 8.4], "optB88-vdW": [0.05, 0.9, 4.7, 6.2, 7.3], "RPBE": [0.09, 0.93, 4.4, 5.9, 7.0], "bonds_at_the_saddle": "C–H 1.58 Å", "log10_prefactor": 14.1}, {"step": "cyclo[CCHCH2CHCCHCH2CH]* → cyclo[CCCH2CHCCHCH2CH]* + H*", "rev-vdW-DF2": [0.21, 1.02, 3.6, 5.4, 6.6], "r²SCAN+rVV10": [0.05, 0.94, 4.4, 6.0, 7.1], "optB88-vdW": [0.33, 1.13, 2.4, 4.4, 5.7], "RPBE": [0.33, 1.14, 2.4, 4.3, 5.7], "bonds_at_the_saddle": "C–H 1.51 Å", "log10_prefactor": 14.3}, {"step": "cyclo[CCCH2CHCCHCH2CH]* → cyclo[CCCHCH2CHCCHCH]* + H*", "rev-vdW-DF2": [0.11, 1.05, 3.8, 5.5, 6.7], "r²SCAN+rVV10": [0.0, 1.1, 3.3, 5.0, 6.3], "optB88-vdW": [0.21, 1.07, 3.5, 5.3, 6.5], "RPBE": [0.23, 1.1, 3.2, 5.0, 6.3], "bonds_at_the_saddle": "C–H 1.35 Å", "log10_prefactor": 14.7}, {"step": "cyclo[CCCHCH2CHCCHCH]* → CCHCH2CHCCHCHC*", "rev-vdW-DF2": [-0.67, 1.03, 2.8, 4.7, 6.0], "r²SCAN+rVV10": [-0.81, 1.03, 2.8, 4.7, 6.0], "optB88-vdW": [-0.71, 0.99, 3.2, 5.0, 6.3], "RPBE": [-0.81, 0.97, 3.5, 5.2, 6.5], "bonds_at_the_saddle": "C–C 1.98 Å", "log10_prefactor": 13.7}, {"step": "CCHCH2CHCCHCHC* → CCHCHCHCCHCHC* + H*", "rev-vdW-DF2": [0.18, 1.07, 3.5, 5.3, 6.5], "r²SCAN+rVV10": [0.1, 1.13, 2.9, 4.7, 6.0], "optB88-vdW": [0.25, 1.11, 3.1, 4.9, 6.2], "RPBE": [0.31, 1.17, 2.5, 4.4, 5.7], "bonds_at_the_saddle": "C–H 1.52 Å", "log10_prefactor": 14.7}, {"step": "CH3* → CH2* + H*", "times": "2", "values": "as above"}, {"step": "CH2* → CH* + H*", "times": "2", "values": "as above"}, {"step": "CH* → C* + H*", "values": "as above"}, {"step": "2 CH* → C2H2*", "times": "1/2", "note": "Its lowest proposed path had no saddle. Any further barrier is the height of a pose on that path over the lowest one.", "rev-vdW-DF2": [0.65, 1.58, -3.9, -0.9, 1.2], "r²SCAN+rVV10": [0.79, 1.68, -5.0, -1.8, 0.4], "optB88-vdW": [0.61, 1.58, -3.9, -0.9, 1.2], "RPBE": [0.66, 1.61, -4.2, -1.2, 0.9], "log10_prefactor": 13.0}, {"step": "C2H2* + C* → CHCHC*", "times": "1/2", "rev-vdW-DF2": [0.11, 1.41, -1.6, 1.0, 2.8], "r²SCAN+rVV10": [0.22, 1.59, -3.5, -0.6, 1.5], "optB88-vdW": [0.08, 1.36, -1.1, 1.4, 3.2], "RPBE": [0.05, 1.35, -0.9, 1.5, 3.3], "bonds_at_the_saddle": "C–C 2.11 Å", "log10_prefactor": 13.4}, {"step": "CHCHC* + C* → CCHCHC*", "times": "1/2", "rev-vdW-DF2": [-0.48, 1.35, -1.1, 1.4, 3.2], "r²SCAN+rVV10": [-0.31, 1.56, -3.3, -0.5, 1.5], "optB88-vdW": [-0.5, 1.33, -0.9, 1.5, 3.3], "RPBE": [-0.54, 1.31, -0.7, 1.7, 3.4], "bonds_at_the_saddle": "C–C 2.19 Å", "log10_prefactor": 13.3}, {"step": "2 H* → H2*, with no saddle by assumption", "times": "6", "values": "as above"}, {"step": "H2* → H2(g)", "times": "6", "values": "as above"}, {"step": "Pt* → Pt(s)", "values": "as above"}]}, "by_thermodynamics": {"about": "Each reactant's most favourable overall reaction by itself or with the film, whatever its rate, among the calculated solids and this network's gases, by rev-vdW-DF2's free energy at 300 °C.", "Pt(CH3)2(cod)": {"reaction": "Pt(CH3)2(cod)(g) → Pt(s) + 11/2 C(s) + 9/2 CH4(g)", "electronic energy, and free energy at 200, 300 and 400 °C with each gas at 1 bar, in eV": {"rev-vdW-DF2": [-4.5, -6.96, -7.41, -7.86], "r²SCAN+rVV10": [-4.66, -7.12, -7.57, -8.02], "optB88-vdW": [-4.57, -7.03, -7.49, -7.93], "RPBE": [-4.2, -6.66, -7.12, -7.56]}, "agreement": "The functionals agree on the sign at 300 °C, where they differ by up to 0.45 eV, or 6% of its mean size."}, "(CH3)2NNH2": {"reaction": "(CH3)2NNH2(g) → N2(g) + 2 CH4(g)", "electronic energy, and free energy at 200, 300 and 400 °C with each gas at 1 bar, in eV": {"rev-vdW-DF2": [-1.71, -3.26, -3.54, -3.81], "r²SCAN+rVV10": [-1.76, -3.32, -3.59, -3.87], "optB88-vdW": [-1.83, -3.38, -3.66, -3.94], "RPBE": [-2.3, -3.86, -4.13, -4.41]}, "agreement": "The functionals agree on the sign at 300 °C, where they differ by up to 0.59 eV, or 16% of its mean size."}}, "decomposition_in_the_gas": {"method": "Single points in Gaussian bases in our DFT code, on PBE0-D3(BJ) structures, for the single steps that a search with the learned potential OrbMol-v2 found likeliest. Saddles have transition-state theory's rates, and bonds that break without one a ceiling, from rejoining at every collision. The rates are for 10 Pa of the vapour in 100 Pa of N2, and are forward ones alone, so less is lost where the products rejoin. Surfaces, chains and routes of several steps aren't counted, and can be far faster. Against 5 measured rates of silanes' and aluminium alkyls' eliminations at high pressure, the rates were off by a mean factor of 18.1 in ωB97M-V, 19.8 in PBE0-D3(BJ) and 86.0 in r²SCAN-D4. As free-energy barriers, in ωB97M-V, 8 differences between them of over 0.2 eV (0.68 on average) were 29% off, and 100% had the right sign. So ωB97M-V missed our pass mark (tenfold, with differences under 50% off and 85% right in sign). No transition metal's rate was checked, nor the slowing at low pressure. These rates aren't in the simulation.", "Pt(CH3)2(cod)": {"fastest_at_400_°C": "Pt(CH3)2(cod) → Pt(CH3)2 + cod", "doubts": ["The total lacks Pt(CH3)2(cod) → Pt(cod) + C2H6, which has no rate but may be faster.", "A cyclic diene can pass its hydrogens to the metal and on to another ligand, or lose them as H2, in several steps, which the total lacks."], "log10 of a ceiling on the calculated channels' forward rate per second at 200, 300 and 400 °C": {"ωB97M-V": [-5.3, -0.9, 2.2], "PBE0-D3(BJ)": [-5.6, -1.1, 2.0], "r²SCAN-D4": [-6.0, -1.4, 1.7], "ωB97M(2)": [-8.2, -3.2, 0.2], "CCSD(T)": [-5.4, -0.9, 2.2]}}, "(CH3)2NNH2": {"fastest_at_400_°C": "(CH3)2NNH2 → N(CH3)2 + NH2", "log10 of a ceiling on the calculated channels' forward rate per second at 200, 300 and 400 °C": {"ωB97M-V": [-9.6, -4.9, -1.7], "PBE0-D3(BJ)": [-8.5, -4.0, -1.1], "r²SCAN-D4": [-6.3, -2.5, 0.1], "ωB97M(2)": [-10.2, -5.3, -2.0], "CCSD(T)": [-9.4, -4.7, -1.6]}}}}, "simulated_growth": {"about": "Simulated every 25 °C. Growth is the metal's atoms a nm² in the last cycle, and counts from 0.15. It's unlimited, as in chemical vapour deposition, if it's over 30 or if a dose of the precursor by itself still deposits over a quarter as much after 200 to 1,900 s of it, on the shared steps, which lack any traps or routes that this cycle's add. That deposit may then still be changing, by tenfold or more. What one reactant deposits otherwise is named at about that share, and etching is a net loss of the metal. Such rates assume an endless supply of gas. Self-limited growth needn't be saturated, since the cycle may clear the residues that stop a reactant by itself. A window is where growth is self-limited, the metal's share of the deposit is within 9 at.% of the film's, the precursor doesn't go on depositing with its residues, and no foreign solid is named. One is named only if it's favoured at the end of every dose (in unlimited growth, of the precursor's), among the elements and the incomplete set of compounds, nearly all binary, that were calculated. The face also has to hold over one atom a nm² of each of its foreign elements, even if only in whole ligands, so a solid may be favoured within a window too. Of several, the one that gains most for each of its atoms is named, though another may be more stable. Where the cycles swing, and no solid passes that test in all of them, one that passes it in over half of them is named. All four functionals put every checked deposition from a halide, a carbonyl or RuO4 too far uphill, by about half of its enthalpy's mean size, so a lack of growth, or etching, may be false even where they agree.", "doubt": "As the precursor lands, a ligand already lets go of much of its hold on the metal, so its binding includes that, and its first barriers aren't those of the whole molecule. Whether a search finds such a form is partly chance, and can make similar precursors' binding differ by over 2 eV. The precursor's carbon has no sink in the model's main runs, so any that stays shuts the face, and limits the growth by assumption. A lack of deposition by the precursor alone, or a window's upper end, is therefore no sign that it's stable. In the other limit, if its carbon can also become graphite with no barrier, which may be too easy, the precursor alone first goes on depositing at 450 °C in rev-vdW-DF2. Only bare C atoms and chains become graphite, so any other fragments can jam the face, and delay that by over 100 K.", "rev-vdW-DF2": {"outcomes": {"50 to 550 °C": "no growth of Pt, with solid C favoured", "575 to 650 °C": "self-limited growth, with solid C favoured"}, "°C": [100, 150, 200, 250, 300, 350, 400], "Pt in a cycle": [0, 0.0053, 0, 0, 0, 0, 0], "Pt from the precursor alone, with no sink for its carbon": [0, 0.011, 0, 0, 0, 0, 0.013], "Pt from the precursor alone, if its residues can form solids, and its carbon graphite, with no barrier": [0, 0.011, 0.0078, 0, 0, 0, 0], "C left in broken ligands by its first dose": [9.6, 16, 18, 21, 23, 23, 23], "at_400_°C_where_the_cycles_give_no_growth": {"left_on_each_nm2": {"CCHCHCHC*": 4.4, "N*": 3.8, "CCHCHC*": 0.095}, "most_limiting_step": "The face is still slowly filling with C, of which the doses remove less than they bring."}}, "r²SCAN+rVV10": {"outcomes": {"50 to 575 °C": "no growth of Pt, with solid C favoured", "600 to 650 °C": "self-limited growth, with solid C favoured"}, "°C": [100, 150, 200, 250, 300, 350, 400], "Pt in a cycle": [0, 0, 0, 0, 0, 0, 0], "Pt from the precursor alone, with no sink for its carbon": [0, 0.02, 0, 0, 0, 0, 0.0074], "Pt from the precursor alone, if its residues can form solids, and its carbon graphite, with no barrier": [0, 0.027, 0, 0, 0, 0, 0], "C left in broken ligands by its first dose": [12, 17, 18, 20, 22, 22, 22], "at_400_°C_where_the_cycles_give_no_growth": {"left_on_each_nm2": {"N*": 5.0, "CCHCHCHC*": 4.0, "CCHCHC*": 0.49}, "most_limiting_step": "The face is still slowly filling with C, of which the doses remove less than they bring."}}, "optB88-vdW": {"outcomes": {"50 to 525 °C": "no growth of Pt, with solid C favoured", "550 to 650 °C": "self-limited growth, with solid C favoured"}, "°C": [100, 150, 200, 250, 300, 350, 400], "Pt in a cycle": [0, 0.0075, 0, 0, 0, 0, 0.02], "Pt from the precursor alone, with no sink for its carbon": [0, 0.007, 0.013, 0, 0, 0, 0], "Pt from the precursor alone, if its residues can form solids, and its carbon graphite, with no barrier": [0, 0.007, 0.022, 0, 0, 0.021, 3.4], "still_changing_in_the_last_cycle": "400 °C", "where_the_layer_swings_from_cycle_to_cycle_so_that_the_last_ones'_mean_is_given": "125 °C", "C left in broken ligands by its first dose": [5.8, 14, 17, 21, 24, 24, 24], "at_400_°C_where_the_cycles_give_no_growth": {"left_on_each_nm2": {"CCHCHCHC*": 3.7, "N*": 3.5, "CHCCHCHC*": 0.31, "CCHCHCHCCHCHC*": 0.23}, "most_limiting_step": "None was confirmed. Making Pt(CH3)2(cod)* → Pt(CH3)2* + cod* ten times faster both ways raises the growth a few cycles later from 0.017 to 0.24, the most of 61 tried that pile up no residue, but that gain fades. Over the last 20 of 200 more cycles the mean growth is 0.00043 with that haste, and 0.00012 without. No other step was followed so long."}}, "RPBE": {"outcomes": {"50 to 650 °C": "no growth of Pt"}, "°C": [100, 150, 200, 250, 300, 350, 400], "Pt in a cycle": [0, 0, 0, 0, 0, 0, 0], "Pt from the precursor alone, with no sink for its carbon": [0, 0, 0, 0, 0, 0, 0], "Pt from the precursor alone, if its residues can form solids, and its carbon graphite, with no barrier": [0, 0, 0, 0, 0, 0, 0], "C left in broken ligands by its first dose": [0, 0, 0, 0, 0, 0, 0], "at_400_°C_where_the_cycles_give_no_growth": {"left_on_each_nm2": {"N*": 3.0}, "most_limiting_step": "Pt(CH3)2(cod)(g) → Pt(CH3)2(cod)*, in the dose and purge of Pt(CH3)2(cod). Its barrier on the bare face is 0.37 eV. Made ten times faster both ways, it raises the growth a few cycles later from 0.00019 to 0.00048, the most of 75 tried that pile up no residue. Over the last 20 of 200 more cycles the mean growth is 0.00048 with that haste, and 0.00019 without."}}, "rev-vdW-DF2, if every adsorbate crowds every other": {"50 to 500 °C": "no growth of Pt, with solid C favoured", "525 to 550 °C": "self-limited growth, with solid C favoured", "575 to 650 °C": "self-limited growth"}}, "one_simulated_cycle": {"about": "Cycle 3 of rev-vdW-DF2's simulation at 575 °C, on each nm². Only the largest amounts are given.", "doses": [{"dose": "Pt(CH3)2(cod)", "gases_given_off_less_taken_up": {"H2(g)": 0.74, "Pt(CH3)2(cod)(g)": -0.2, "HCN(g)": 0.1, "cod(g)": 0.049, "C2H2(g)": 0.03}, "left_after_its_purge": {"CCHCHC*": 2.3, "CCHCHCHC*": 2.2}}, {"dose": "(CH3)2NNH2", "gases_given_off_less_taken_up": {"(CH3)2NNH2(g)": -410000, "CH3NCH2(g)": 390000, "H2(g)": 370000, "NH3(g)": 180000, "N2(g)": 100000, "HCN(g)": 41000, "NHNH(g)": 96}, "left_after_its_purge": {"CCHCHC*": 3.1, "CCHCHCHC*": 1.2, "C*": 0.099, "N*": 0.062, "C2*": 0.052}}]}, "simulated_window_up_to_400_°C": {"rev-vdW-DF2": "none", "r²SCAN+rVV10": "none", "optB88-vdW": "none", "RPBE": "none", "agreement": "No functional has one.", "rev-vdW-DF2, if every adsorbate crowds every other": "none"}}